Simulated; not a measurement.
{"formula": "TbBi2O4Cl", "space_group": "P4/mmm", "property": "band gap", "method": {"name": "HSE06, without phonons or spin–orbit coupling, but for the values that name the coupling", "program": "our DFT code", "known_error": "In our tests on six semiconductors with 4f electrons in the core, HSE06's gap was narrower than the measured one, mostly an edge of absorption, by 0.35 eV on average and by up to 0.6."}, "notes": ["Real 4f levels can lie within the gap, and absorb light below it.", "The remaining notes are on the crystal's structure and ground state.", "Tb is calculated as trivalent, with its 4f electrons held in the core, so their moment and levels are left out. Its PAW file is pslibrary's, regenerated with an added f projector that was set by agreement with VASP.", "The ground state's values with spin–orbit coupling are our DFT code's without it, plus the changes that VASP finds in r²SCAN, since our DFT code can't add it with our PAW files that hold 4f electrons in the core."], "caution": "The crystal's structure or ground state is in some doubt; see the notes after the results.", "structure": {"cell": {"a": 3.868, "c": 8.989}, "sites": [["Tb", "1a", 0, 0, 0], ["Bi", "2h", 0.5, 0.5, 0.2776], ["O", "4i", 0, 0.5, 0.1547], ["Cl", "1b", 0, 0, 0.5]], "relaxed_in": "r²SCAN", "starting_structure": "a measured one from the Crystallography Open Database"}, "values": {"band_gap_eV": 2.38, "gap_type": "indirect", "valence_top_at": "R", "conduction_bottom_at": "Γ", "least_direct_gap_eV": 2.76, "least_direct_gap_at": "Γ", "band_gap_with_spin_orbit_eV": 2.23, "least_direct_gap_with_spin_orbit_eV": 2.62}, "ground_state": {"method": "r²SCAN", "program": "our DFT code", "energy_above_hull_meV_per_atom": 0, "band_gap_eV": 1.85, "band_gap_with_spin_orbit_eV": 1.7, "magnetic_order_without_4f_moments": "none"}, "notes_on_the_results": {"notes": ["The gap with spin–orbit coupling is HSE06's, less the 0.15 eV that the coupling takes from the gap in VASP's r²SCAN on this structure. That is only an estimate, and may be too wide, since VASP's band edges weren't searched for. The least direct gap with it is estimated in the same way. The coupling can't be added in our DFT code, since our PAW files with 4f electrons in the core are only scalar-relativistic.", "The remaining notes are on the crystal's structure and ground state.", "The ground state's band edges weren't searched for again with spin–orbit coupling, so its gap with that may be too wide."]}, "run_times": {"this_property": ["Our DFT code, HSE06 single point with band energies (8 atoms, 72 k-points, bands at 3 k-points): 33 s on 16 vCPUs (AMD EPYC)."]}}